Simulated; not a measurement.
{"formula": "C12H10CoKN10", "space_group": "C2/c", "property": "point defect", "of": {"defect": "H vacancy", "site": ["H", "8f", 0.1112, 0.467, 0.687]}, "method": {"name": "r²SCAN+rVV10 supercell at one k-point, searched from several starting structures in PBEsol, corrected for its size, and set against HSE06's band edges", "program": "VASP 6.6.1, with our DFT code for the band edges and the permittivity, and pydefect 0.10.1 for the correction"}, "notes": ["The remaining notes are on the crystal's structure and ground state.", "The gap in r²SCAN+rVV10 is typically 20 to 30% too narrow, by our tests."], "caution": "Some of these results are doubtful; see the notes after them.", "structure": {"cell": {"a": 13.161, "b": 8.715, "c": 14.898, "beta": 111.92}, "sites": [["K", "4e", 0, 0.2478, 0.25], ["Co", "4c", 0.25, 0.25, 0], ["C", "8f", 0.118, 0.3494, 0.568], ["C", "8f", 0.12, 0.2228, 0.6971], ["C", "8f", 0.1248, 0.1185, 0.6311], ["C", "8f", 0.1598, 0.273, 0.0715], ["C", "8f", 0.1665, 0.0858, 0.9291], ["C", "8f", 0.1676, 0.3961, 0.9087], ["N", "8f", 0.1077, 0.2902, 0.119], ["N", "8f", 0.1208, 0.022, 0.3871], ["N", "8f", 0.1166, 0.3649, 0.6563], ["N", "8f", 0.1208, 0.4913, 0.8541], ["N", "8f", 0.1236, 0.2004, 0.552], ["H", "8f", 0.114, 0.44, 0.5178], ["H", "8f", 0.1112, 0.467, 0.687], ["H", "8f", 0.1178, 0.2082, 0.7678], ["H", "8f", 0.1227, 0.1523, 0.4889], ["H", "8f", 0.1279, -0.0049, 0.633]], "relaxed_in": "r²SCAN+rVV10", "starting_structure": "a measured one from the Crystallography Open Database"}, "values": {"stable_charges": null, "transition_levels": null, "formation_energy_with_fermi_level_at_valence_band_top_eV": null, "formation_energy_with_fermi_level_in_mid_gap_eV": null}, "ground_state": {"method": "r²SCAN+rVV10", "program": "our DFT code", "energy_above_hull_meV_per_atom": 200, "magnetic_order": "none"}, "notes_on_the_results": {"notes": ["Charges from +3 to −1 were calculated, in a supercell of 136 atoms whose images lie 8.7 Å apart. There, at one mean-value k-point, away from Γ, VASP relaxed ten defect structures with PBEsol, and then, with r²SCAN+rVV10, the best at each charge that the defect held. A relaxation stops, often at its first step in the second functional, once it is predicted to gain under 4 meV more in the first or 8 meV in the second, and that gain is counted. One that runs out of steps may have up to 50 meV left. The size correction (after Kumagai and Oba) uses a static permittivity of 3.7 to 4.8 by axis. Of two sites it is on the one that is lowest at a charge of +1, by 0.10 eV in PBEsol. Its other charges were started only there, and on another site its levels may differ. Of the five sites that H has, only three were calculated.", "The band edges are HSE06's, by our DFT code, 5.9 eV apart. Aligned by the mean electrostatic potential, HSE06's valence-band top lies 0.50 eV below r²SCAN+rVV10's, and its conduction-band bottom 0.96 eV above r²SCAN+rVV10's, whose gap is 4.40 eV with the supercell's settings. Unless it is said below, a deep level stays put while those edges move, so its depth changes by that edge's shift.", "The defect's levels aren't settled, since at a charge of +3, +2 and −1 a run didn't finish or didn't settle.", "The study goes on without counting those runs of the defect, so none of the numbers below is settled. That leaves no calculated state at a charge of +3, +2 and −1, though one there may be stable. It may lie far lower, so any formation energy below may be far too high, and any charge beyond those that were calculated is a guess. The states that are counted give no level in the gap.", "At a charge of 0, with one unpaired electron and 75% of the atoms' spin on three C, its nearest N (at first 1.01 Å away) moves about 0.15 Å inwards.", "Formation energy, not settled: 2.25 eV with the Fermi level in mid-gap (2.25 eV at the valence-band top and 2.25 eV at the conduction-band bottom), with a chemical potential, counted from the element at 0 K, of −0.44 eV for H, in equilibrium with elemental C, solid NH₃ from the Materials Project and solid C₃H₆N₆. By these energies the crystal can't form from H₂ and N₂ at 1000 K and 1 bar (−0.71 eV for H and −1.03 eV for N), so, of the growths that its competing phases allow, the one that needs the least of those gases is taken, whether or not it is the best. These energies put the crystal 200 meV per atom above its competing phases of other formulas, so it is taken as level with them, which narrows the chemical potentials' range or fixes them.", "At a charge of +3, +2 and −1 at least one starting structure didn't settle, or rearranged the whole cell, and is left out. It didn't settle on every site, so a lower one may have been missed."], "on_the_method": {"known_error": "This sort of defect wasn't checked systematically, but donors' levels deeper than 0.1 eV were 0.4 eV from measured ones on average, and anion vacancies' 0.6 eV; formation energies were 0.5 eV off for Schottky and Frenkel pairs, nearly all in halides, and a like calculation of neutral oxygen vacancies was 0.8 eV off."}}, "run_times": {"this_property": ["Our DFT code, r²SCAN single point, 2 runs (68 atoms): 10 s (15 k-points) and 19 s (63 k-points) on 16 vCPUs (AMD EPYC).", "Our DFT code, r²SCAN single point with band energies, 3 runs (68 atoms): from 25 s (15 k-points, bands at 53 k-points) to 26 s (30 k-points, bands at 4 k-points) on 16 vCPUs, summing to 77 s.", "Our DFT code, HSE06 single point with band energies (68 atoms, 9 k-points, bands at 3 k-points): 3.1 min on 32 vCPUs (Intel Xeon).", "Our DFT code, r²SCAN DFPT Γ-point phonons, permittivity and Born charges with their ground state (68 atoms, 15 k-points, further k-points of its own for the field's response): 2.6 min on 16 vCPUs (AMD EPYC).", "pydefect, finite-size charge corrections, 5 runs: 2 to 3 s each on 4 vCPUs, summing to 13 s.", "Its runs, timed or not, include those on the perfect crystal, and any on an element, but not those behind its hull of competing phases."]}}